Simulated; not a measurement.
{"formula": "SrPdIn2Ge", "space_group": "I4mm", "property": "relaxed structure and formation energy", "method": {"name": "r²SCAN", "program": "dft", "known_error": "On alloys and other crystals with few anions or none in our tests, it missed measured formation enthalpies by 0.05 eV per atom and volumes by 1.5% on average. Its competing phases and elements may have used one too. Put on one zero, their energies agreed within 0.13 meV per atom in nine of ten, but about one magnetic run in fifty ended in another state."}, "notes": ["A learned potential took the relaxation's first steps, and DFT finished it. No distortion of lower symmetry was looked for, except any that an order of spins or orbitals brings, so the crystal may be unstable against one.", "The hull is built from a list of measured and predicted phases of these elements, in the same method. Most of those were relaxed by a learned potential and then loosely by DFT, which in a few left the potential's cell as it was.", "In our tests the cohesive energies of 22 transition metals missed by 0.4 eV per atom on average, and a compound carries its elements' errors in proportion.", "The states at the Fermi level are averaged over about 0.1 eV.", "Our list of phases has no other structure of this formula, so none was compared."], "values": {"formation_energy_eV_per_atom": -0.634, "energy_above_hull_meV_per_atom": 0, "cohesive_energy_eV_per_atom": 3.55, "band_gap_eV": 0.0, "states_at_fermi_level_per_eV_per_atom": 0.34, "unenhanced_sommerfeld_coefficient_mJ_per_K2_per_mol_of_atoms": 0.81, "density_g_per_cm3": 6.98, "volume_Å3_per_atom": 23.6, "magnetic_order": "none", "dimensions_of_bonding": 3, "is_polar": true, "nearest_neighbours_Å": {"Pd–Ge": 2.48, "Pd–In": 2.71, "Sr–Ge": 3.34}, "neighbours": {"Sr": "4 Ge at 3.34 Å, 4 Pd at 3.46 Å and 8 In at 3.70 Å", "Pd": "1 Ge at 2.48 Å, 4 In at 2.71 Å and 4 Sr at 3.46 Å", "In": "2 Pd at 2.71 Å, 2 Ge at 2.92 Å, 4 In at 3.16 Å and 4 Sr at 3.70 Å [distorted cuboctahedron]", "Ge": "1 Pd at 2.48 Å, 4 In at 2.92 Å and 4 Sr at 3.34 Å"}, "lowest_mixture_of_other_formulas": [{"formula": "Sr2PdGe3", "space_group": "Fmmm", "share_of_atoms": 0.4, "formation_energy_eV_per_atom": -0.753, "structure_is_from": "Alexandria"}, {"formula": "Pd3In7", "space_group": "Im-3m", "share_of_atoms": 0.267, "formation_energy_eV_per_atom": -0.458, "structure_is_from": "the Materials Project"}, {"formula": "SrIn2", "space_group": "P6_3/mmc", "share_of_atoms": 0.2, "formation_energy_eV_per_atom": -0.621, "structure_is_from": "the Materials Project"}, {"formula": "Pd2In3", "space_group": "P-3m1", "share_of_atoms": 0.133, "formation_energy_eV_per_atom": -0.556, "structure_is_from": "the Materials Project"}], "energy_above_that_mixture_meV_per_atom": -12}, "structure": {"cell": {"a": 4.473, "c": 11.796}, "sites": [["Sr", "2a", 0, 0, 0], ["Pd", "2a", 0, 0, 0.3805], ["In", "4b", 0, 0.5, 0.2502], ["Ge", "2a", 0, 0, 0.5908]], "relaxed_in": "r²SCAN", "before_relaxation": {"source": "a guess, made by putting other elements into another crystal's structure, and relaxing or resizing it with learned potentials", "space_group": "I4mm", "cell": {"a": 4.491, "c": 11.681}, "sites": [["Sr", "2a", 0, 0, 0], ["Pd", "2a", 0, 0, 0.3846], ["In", "4b", 0, 0.5, 0.2514], ["Ge", "2a", 0, 0, 0.595]]}}, "notes_on_the_results": {"notes": ["The formation energy is relative to fcc Sr (ferromagnetic in r²SCAN, unlike the real metal; the moments lower it by about 8 meV per atom), fcc Pd (ferromagnetic in r²SCAN, unlike the real metal; the moments lower it by about 10 meV per atom), tetragonal In and diamond Ge.", "The relaxed crystal is itself among the listed phases, one built by analogy with a form of BaPdIn₂Ge.", "No moments survive from a start with parallel spins."]}, "run_times": {"relaxation_and_ground_state": ["The learned potential PET-MAD, first guess at the structure, which DFT may not use (5 atoms): 12 s on 4 vCPUs (Intel Xeon).", "r²SCAN single point, 4 runs (5 atoms): from 9 s (75 k-points, spin-polarised) to 14 s (864 k-points) on 4 vCPUs (AMD EPYC), summing to 43 s.", "r²SCAN relaxation (5 atoms, 400 k-points, 5 steps): 23 s on 4 vCPUs (AMD EPYC).", "r²SCAN single point with band energies (5 atoms, 400 k-points, bands at 172 k-points): 22 s on 4 vCPUs (AMD EPYC).", "Together these used 6.7 vCPU-minutes."]}}